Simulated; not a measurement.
{"formula": "Ta2Nb5Sn", "space_group": "I4/mmm", "property": "Bader charges", "method": {"name": "r²SCAN, with Bader's analysis of the density", "program": "our DFT code", "known_error": "In our tests on over 100 crystals, our DFT code's and VASP's mean charges of an element differed by 0.01 e in the median, and by about 0.3 e at most, in perchlorates, where our DFT code's match a calculation with all the electrons."}, "notes": ["Sites are numbered by element in the order of the structure's list, and are given only where an element's atoms differ by 0.05 e or more.", "A Bader charge is not an oxidation state: in a salt it's usually smaller, and in an alloy it also counts how the atoms share the space.", "Our own script averages the atoms' charges, and gives any maximum of the density on a bond between two like atoms of a non-metal or metalloid to those atoms.", "Electrons between the atoms, as in an electride, count as an atom's unless the density has a maximum there.", "The values leave out spin–orbit coupling."], "values": {"mean_charges_e": {"Ta": -0.08, "Nb": 0.21, "Sn": -0.89}, "charges_of_unlike_sites_e": {"Nb1": 0.15, "Nb2": 0.22}, "mean_basin_volumes_Å3": {"Ta": 18.5, "Nb": 17.6, "Sn": 22.9}}, "structure": {"cell": {"a": 4.69, "c": 13.462}, "sites": [["Ta", "4e", 0, 0, 0.247], ["Nb", "2a", 0, 0, 0], ["Nb", "8g", 0, 0.5, 0.131], ["Sn", "2b", 0, 0, 0.5]], "relaxed_in": "r²SCAN", "starting_structure": "a calculated one from the Alexandria database"}, "ground_state": {"method": "r²SCAN", "program": "our DFT code", "energy_above_hull_meV_per_atom": 89, "magnetic_order": "none"}, "run_times": {"this_property": ["Our DFT code, r²SCAN single point with Bader charges (8 atoms, 576 k-points): 31 s on 4 vCPUs (AMD EPYC)."]}}